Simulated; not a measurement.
{"subject": "Diffusion of Ir along the coincidence interface of Cu(111) with β-Si3N4(0001)", "series": ["Solutes and the host's own atoms diffusing along the coincidence interface of Cu(111) with β-Si3N4(0001), in which the moving element changes", "Diffusion of Ir along interfaces of Cu (fcc), in which the liner or cap changes"], "method": "Plane-wave PAW r²SCAN, at a cutoff of 570 eV, with no spin–orbit coupling, zero-point energy, tunnelling or entropy. The periodic cell has 116 sites and one defect, 7.6 Å from its images. Its size is fixed, as are the atoms at its second interface, 14.0 Å away through the Cu and 11.9 Å on the other side. The perfect crystal's cell has 108 sites, and meshes that are about as dense. A learned potential proposed the defect's forms and the hops between them, some of several atoms at once, from 4.5 Å into the Cu, where heights are negative, to 1.0 Å beyond the interface. The guest wasn't tried on the sites of the Si3N4 or inside that, where it may lie lower. An optimiser of ours then relaxed on r²SCAN's forces the forms that might be lowest, and the forms and saddles of the lowest routes, aiming at 0.03 eV/Å, on 6 k-points and with a Gaussian smearing of 0.25 eV. Those runs had no spin. It passed by those of the host's hops that the potential, corrected by the case's DFT results, put about 0.3 eV or more under their route's top. Hops in which atoms pass from site to site in a ring round the cell were left out. Each relaxed hop was traced from end to end, in steps that move no atom by more than about 1 Å, so a short one may have no points but its ends and its top. No frequencies were calculated. Each energy is a single point on 42 k-points, with a search for lower electronic states, extrapolated from a smearing of 0.15 eV. There the program solves a few k-points and interpolates to the rest, and the search's trials take a coarser mesh. The other methods are such single points on r²SCAN's deciding structures, on 42 k-points, scaled to their own volume of Cu: PBEsol (480 eV, lengths × 0.9964) and RPBE (480 eV, lengths × 1.0269). Lengths, charges and moments are r²SCAN's. A route is a chain of hops that carries Ir on without end, at least partly along the named direction, and its migration barrier is its highest point over that defect's lowest form. A guest and its vacancy or extra atom travel together, within about half the cell's width, so routes on which they part are left out. Each activation energy counts from the lowest state in its own cell, so where the interface binds the mover it can have a higher one than the crystal and still carry more. An activation energy adds the cost of forming that defect from the lowest state of Ir in the same cell, with the host's atoms taken from or given to the perfect crystal.", "known_errors": "In random cases without a gap, a second search, twice as hard and on another potential, changed the easiest direction's value by 0.03 eV on average (2% of the mean value), and by over 0.1 eV in 4 of 32, and the other direction's by 0.02 eV on average (1% of the mean value), and by over 0.1 eV in 3 of 32. In tests, mostly of metals' grain boundaries, a new search in a cell of about twice the area changed the easiest direction's value by 0.15 eV on average (8% of the mean value), and by over 0.1 eV in 7 of 12, and the other direction's by 0.13 eV on average (6% of the mean value), and by over 0.1 eV in 3 of 11. One ordered boundary or interface at 0 K isn't a real one, which is more disordered and has many routes.", "lab_check": "This sort missed its lab check, of activation energies along wires' interfaces. Differences between liners or caps were off by 0.39 eV, or 128% of their measured size. Real liners and caps are often amorphous, and ours are crystals.", "clean_interface": {"method": "r²SCAN", "surface_cells_of_wire_and_partner": [9, 1], "angle_between_their_shortest_lattice_vectors_deg": 0.0, "wire_strain_percent": 0, "partner_principal_strains_percent": [-0.3, -0.3], "wire_thickness_A": 14.0, "partner_thickness_A": 11.8, "wire_atoms_in_a_full_layer": 9, "wire_atoms_added_at_the_interface": -3, "wires_outer_layers": [{"atoms": 6, "spacing_from_the_partners_first_layer_A": 1.36}], "pairs_across_the_interface": {"Cu-N": {"shortest_A": 2.0, "within_2.44_A": {"pairs_per_nm2": 12.0, "mean_A": 2.01}}, "Cu-Si": {"shortest_A": 2.43, "within_2.92_A": {"pairs_per_nm2": 12.0, "mean_A": 2.51}}}, "work_of_parting_one_layer_within_the_wire_J_m2": 2.68, "found_by": "learned potentials' searches over translations and the number of the wire's atoms, with the lowest forms relaxed in r²SCAN. The orientation and termination were chosen, and the interface was kept sharp."}, "doubts": ["Some of these results are doubtful; see the notes after them."], "in_the_perfect_crystal": [{"defect": "Ir on a site", "searched": {"PET-MAD": {"starts": 5, "forms": 1}, "r²SCAN": {"forms": 1}}, "forms": [{"form": "A", "Ir": {"neighbours_A": {"Cu": [2.56, 2.56, 2.56, 2.56, 2.56, 2.56, 2.56, 2.56, 2.56, 2.56, 2.56, 2.56]}, "next_atom_beyond_those_A": 3.58, "Voronoi_volume_A3": 11.9, "from_the_nearest_Cu_site_A": 0.0, "Bader_charge_e": -0.68}, "over_the_lowest_form_eV": {"r²SCAN": 0.0}}], "lowest_form_over_the_lowest_state_of_Ir_here_eV": {"r²SCAN": 0.0, "PBEsol": 0.0, "RPBE": 0.0}}, {"defect": "Ir in place of Cu, with one Cu vacancy", "searched": {"PET-MAD": {"starts": 20, "forms": 6, "paths": 9}, "r²SCAN": {"forms": 6, "paths": 1}}, "forms": [{"form": "A", "Ir": {"neighbours_A": {"Cu": [2.55, 2.55, 2.55, 2.55, 2.56, 2.56, 2.56, 2.56, 2.56, 2.57, 2.57, 2.57]}, "next_atom_beyond_those_A": 3.58, "Voronoi_volume_A3": 11.8, "from_the_nearest_Cu_site_A": 0.01, "Bader_charge_e": -0.69}, "emptiest_Cu_site_before_it_was_emptied": {"neighbours_A": {"Cu": [2.53, 2.53, 2.53, 2.53, 2.53, 2.53, 2.53, 2.53, 2.53, 2.53, 2.53, 2.53]}, "next_atom_beyond_those_A": 3.58, "Voronoi_volume_A3": 11.4}, "nearest_atom_to_that_site_now_A": 2.49, "Ir_to_that_A": 3.56, "over_the_lowest_form_eV": {"r²SCAN": 0.0}}, {"form": "B", "Ir": {"neighbours_A": {"Cu": [2.56, 2.56, 2.56, 2.56, 2.56, 2.56, 2.56, 2.56, 2.57, 2.57, 2.57, 2.57]}, "next_atom_beyond_those_A": 3.58, "Voronoi_volume_A3": 11.9, "from_the_nearest_Cu_site_A": 0.01, "Bader_charge_e": -0.68}, "emptiest_Cu_site_before_it_was_emptied": {"neighbours_A": {"Cu": [2.53, 2.53, 2.53, 2.53, 2.53, 2.53, 2.53, 2.53, 2.53, 2.53, 2.53, 2.53]}, "next_atom_beyond_those_A": 3.58, "Voronoi_volume_A3": 11.4}, "nearest_atom_to_that_site_now_A": 2.48, "Ir_to_that_A": 6.68, "over_the_lowest_form_eV": {"r²SCAN": 0.03}}, {"form": "C", "Ir": {"neighbours_A": {"Cu": [2.55, 2.55, 2.56, 2.56, 2.56, 2.56, 2.56, 2.56, 2.56, 2.56, 2.57, 2.57]}, "next_atom_beyond_those_A": 3.57, "Voronoi_volume_A3": 11.9, "from_the_nearest_Cu_site_A": 0.01, "Bader_charge_e": -0.68}, "emptiest_Cu_site_before_it_was_emptied": {"neighbours_A": {"Cu": [2.53, 2.53, 2.53, 2.53, 2.53, 2.53, 2.53, 2.53, 2.53, 2.53, 2.53, 2.53]}, "next_atom_beyond_those_A": 3.58, "Voronoi_volume_A3": 11.4}, "nearest_atom_to_that_site_now_A": 2.49, "Ir_to_that_A": 5.65, "over_the_lowest_form_eV": {"r²SCAN": 0.07}}, {"form": "D", "Ir": {"neighbours_A": {"Cu": [2.52, 2.53, 2.53, 2.53, 2.55, 2.55, 2.57, 2.57, 2.58, 2.58, 2.58]}, "next_atom_beyond_those_A": 3.52, "Voronoi_volume_A3": 12.7, "from_the_nearest_Cu_site_A": 0.05, "Bader_charge_e": -0.65}, "emptiest_Cu_site_before_it_was_emptied": {"neighbours_A": {"Cu": [2.53, 2.53, 2.53, 2.53, 2.53, 2.53, 2.53, 2.53, 2.53, 2.53, 2.53, 2.53]}, "next_atom_beyond_those_A": 3.58, "Voronoi_volume_A3": 11.4}, "nearest_atom_to_that_site_now_A": 2.48, "Ir_to_that_A": 2.48, "over_the_lowest_form_eV": {"r²SCAN": 0.12}}], "lowest_form_over_the_lowest_state_of_Ir_here_eV": {"r²SCAN": 1.1, "PBEsol": 1.21, "RPBE": 0.95}, "main_hops": [{"hop": 1, "between_forms": ["D", "D"], "atoms_that_move_A": [["Ir", 2.44]], "Ir_at_the_top": {"neighbours_A": {"Cu": [2.41, 2.42, 2.42, 2.42, 2.71, 2.71, 2.71, 2.71]}, "next_atom_beyond_those_A": 3.29, "Voronoi_volume_A3": 14.8, "Bader_charge_e": -0.54}, "top_over_its_two_ends_eV": {"r²SCAN": [1.42, 1.42]}, "top_over_the_lowest_form_eV": {"r²SCAN": 1.53}}], "lowest_route_in_any_direction": {"hops_in_a_repeat": 4, "repeat_A": 2.53, "highest_hop": 1, "migration_barrier_eV": {"r²SCAN": 1.53, "PBEsol": 1.52, "RPBE": 1.41}}}, {"defect": "Ir as an interstitial, or on a site beside an interstitial Cu atom", "not_calculated": "The learned potential put this defect's forms, and any routes that it found, over 1 eV above another's."}], "at_the_interface": [{"defect": "Ir on a site", "searched": {"PET-MAD": {"starts": 21, "forms": 5}, "r²SCAN": {"forms": 3}}, "forms": [{"form": "A", "Ir": {"height_A": -0.73, "neighbours_A": {"N": [2.09], "Si": [2.36], "Cu": [2.48, 2.5, 2.53, 2.56, 2.56, 2.63, 2.64]}, "next_atom_beyond_those_A": 3.02, "Voronoi_volume_A3": 12.6, "from_the_nearest_Cu_site_A": 0.08, "Bader_charge_e": -0.73}, "over_the_lowest_form_eV": {"r²SCAN": 0.0}}], "lowest_form_over_the_lowest_state_of_Ir_here_eV": {"r²SCAN": 0.0, "PBEsol": 0.0, "RPBE": 0.0}}, {"defect": "Ir in place of Cu, with one Cu vacancy", "searched": {"PET-MAD": {"starts": 102, "forms": 70, "paths": 197}, "r²SCAN": {"forms": 21, "paths": 8, "further_tops_looked_at": 2}}, "forms": [{"form": "A", "Ir": {"height_A": -0.7, "neighbours_A": {"N": [2.08], "Si": [2.41], "Cu": [2.48, 2.52, 2.55, 2.55, 2.57, 2.6, 2.64]}, "next_atom_beyond_those_A": 2.87, "Voronoi_volume_A3": 12.8, "from_the_nearest_Cu_site_A": 0.08, "Bader_charge_e": -0.62}, "emptiest_Cu_site_before_it_was_emptied": {"height_A": -0.68, "neighbours_A": {"N": [2.01]}, "next_atom_beyond_those_A": 2.46, "Voronoi_volume_A3": 12.8}, "nearest_atom_to_that_site_now_A": 2.07, "Ir_to_that_A": 4.27, "over_the_lowest_form_eV": {"r²SCAN": 0.0}}, {"form": "B", "Ir": {"height_A": -0.74, "neighbours_A": {"N": [2.09], "Si": [2.36], "Cu": [2.48, 2.49, 2.54, 2.55, 2.56, 2.64, 2.64]}, "next_atom_beyond_those_A": 3.03, "Voronoi_volume_A3": 12.6, "from_the_nearest_Cu_site_A": 0.09, "Bader_charge_e": -0.74}, "emptiest_Cu_site_before_it_was_emptied": {"height_A": -2.75, "neighbours_A": {"Cu": [2.49, 2.49, 2.51, 2.51, 2.51, 2.51, 2.51, 2.51, 2.52, 2.56]}, "next_atom_beyond_those_A": 3.47, "Voronoi_volume_A3": 13.0}, "nearest_atom_to_that_site_now_A": 2.41, "Ir_to_that_A": 4.21, "over_the_lowest_form_eV": {"r²SCAN": 0.07}}, {"form": "C", "Ir": {"height_A": -2.65, "neighbours_A": {"Cu": [2.41, 2.52, 2.52, 2.57, 2.57, 2.58, 2.58, 2.6, 2.6, 2.61, 2.61]}, "next_atom_beyond_those_A": 3.45, "Voronoi_volume_A3": 12.6, "from_the_nearest_Cu_site_A": 0.1, "Bader_charge_e": -0.68}, "emptiest_Cu_site_before_it_was_emptied": {"height_A": -0.68, "neighbours_A": {"N": [2.01]}, "next_atom_beyond_those_A": 2.46, "Voronoi_volume_A3": 12.8}, "nearest_atom_to_that_site_now_A": 2.09, "Ir_to_that_A": 3.42, "over_the_lowest_form_eV": {"r²SCAN": 0.09}}, {"form": "D", "Ir": {"height_A": -0.76, "neighbours_A": {"N": [2.1], "Si": [2.36], "Cu": [2.46, 2.48, 2.53, 2.54, 2.55, 2.64]}, "next_atom_beyond_those_A": 3.03, "Voronoi_volume_A3": 13.6, "from_the_nearest_Cu_site_A": 0.09, "Bader_charge_e": -0.72}, "emptiest_Cu_site_before_it_was_emptied": {"height_A": -2.68, "neighbours_A": {"Cu": [2.41, 2.51, 2.51, 2.53, 2.54, 2.55, 2.55, 2.56, 2.56, 2.56, 2.56]}, "next_atom_beyond_those_A": 3.48, "Voronoi_volume_A3": 12.3}, "nearest_atom_to_that_site_now_A": 2.35, "Ir_to_that_A": 2.52, "over_the_lowest_form_eV": {"r²SCAN": 0.28}}, {"form": "E", "Ir": {"height_A": -2.58, "neighbours_A": {"Cu": [2.42, 2.52, 2.53, 2.55, 2.58, 2.58, 2.58, 2.6, 2.61, 2.64]}, "next_atom_beyond_those_A": 3.35, "Voronoi_volume_A3": 13.6, "from_the_nearest_Cu_site_A": 0.16, "Bader_charge_e": -0.61}, "emptiest_Cu_site_before_it_was_emptied": {"height_A": -0.68, "neighbours_A": {"N": [2.0]}, "next_atom_beyond_those_A": 2.41, "Voronoi_volume_A3": 12.2}, "nearest_atom_to_that_site_now_A": 2.0, "Ir_to_that_A": 2.57, "over_the_lowest_form_eV": {"r²SCAN": 0.71}}], "lowest_form_over_the_lowest_state_of_Ir_here_eV": {"r²SCAN": 0.78, "PBEsol": 0.86, "RPBE": 0.65}, "main_hops": [{"hop": 1, "between_forms": ["one that isn't listed", "one that isn't listed"], "atoms_that_move_A": [["Ir", 2.45]], "Ir_at_the_top": {"height_A": -2.53, "neighbours_A": {"Cu": [2.44, 2.48, 2.58, 2.6, 2.65, 2.66, 2.85, 2.87, 2.91]}, "next_atom_beyond_those_A": 3.22, "Voronoi_volume_A3": 15.3, "Bader_charge_e": -0.52}, "top_over_the_lowest_form_eV": {"r²SCAN": 1.71}}, {"hop": 2, "between_forms": ["D", "E"], "atoms_that_move_A": [["Ir", 2.53]], "Ir_at_the_top": {"height_A": -1.44, "neighbours_A": {"N": [2.3], "Cu": [2.43, 2.59, 2.59, 2.66, 2.77, 2.8, 2.88], "Si": [2.47]}, "next_atom_beyond_those_A": 2.96, "Voronoi_volume_A3": 14.7, "Bader_charge_e": -0.46}, "top_over_its_two_ends_eV": {"r²SCAN": [1.49, 1.06]}, "top_over_the_lowest_form_eV": {"r²SCAN": 1.77}}], "lowest_route_along_[-101]": {"hops_in_a_repeat": 22, "repeat_A": {"[-101]": 7.59, "[1-21]": 0.0}, "highest_hop": 2, "migration_barrier_eV": {"r²SCAN": 1.77, "PBEsol": 1.61, "RPBE": 1.8}}, "lowest_route_along_[1-21]": {"hops_in_a_repeat": 22, "repeat_A": {"[-101]": 3.79, "[1-21]": 6.57}, "highest_hop": 2, "migration_barrier_eV": {"r²SCAN": 1.77, "PBEsol": 1.61, "RPBE": 1.8}}}, {"defect": "Ir as an interstitial, or on a site beside an interstitial Cu atom", "searched": {"PET-MAD": {"starts": 180, "forms": 44, "paths": 665}, "r²SCAN": {"forms": 22, "paths": 13, "further_tops_looked_at": 35}}, "forms": [{"form": "A", "Ir": {"height_A": -0.71, "neighbours_A": {"N": [2.1], "Si": [2.37], "Cu": [2.49, 2.52, 2.53, 2.55, 2.57, 2.63, 2.7]}, "next_atom_beyond_those_A": 2.97, "Voronoi_volume_A3": 12.7, "from_the_nearest_Cu_site_A": 0.09, "Bader_charge_e": -0.71}, "Cu_atom_farthest_off_a_site": {"height_A": -1.23, "neighbours_A": {"N": [2.03], "Si": [2.24], "Cu": [2.25, 2.3, 2.5, 2.55, 2.64]}, "next_atom_beyond_those_A": 2.71, "Voronoi_volume_A3": 12.0, "from_the_nearest_Cu_site_A": 1.87}, "Ir_to_that_A": 3.33, "host_atoms_well_off_their_sites": 1, "over_the_lowest_form_eV": {"r²SCAN": 0.0}}, {"form": "B", "Ir": {"height_A": -0.72, "neighbours_A": {"N": [2.11], "Si": [2.34], "Cu": [2.5, 2.52, 2.54, 2.56, 2.58, 2.65, 2.66]}, "next_atom_beyond_those_A": 2.95, "Voronoi_volume_A3": 12.5, "from_the_nearest_Cu_site_A": 0.14, "Bader_charge_e": -0.75}, "Cu_atom_farthest_off_a_site": {"height_A": -1.23, "neighbours_A": {"N": [1.98], "Cu": [2.23, 2.3], "Si": [2.34]}, "next_atom_beyond_those_A": 2.6, "Voronoi_volume_A3": 12.4, "from_the_nearest_Cu_site_A": 1.85}, "Ir_to_that_A": 2.95, "host_atoms_well_off_their_sites": 1, "over_the_lowest_form_eV": {"r²SCAN": 0.03}}, {"form": "C", "Ir": {"height_A": -0.73, "neighbours_A": {"N": [2.11], "Si": [2.34], "Cu": [2.51, 2.51, 2.55, 2.55, 2.57, 2.6, 2.63]}, "next_atom_beyond_those_A": 3.03, "Voronoi_volume_A3": 12.7, "from_the_nearest_Cu_site_A": 0.06, "Bader_charge_e": -0.75}, "Cu_atom_farthest_off_a_site": {"height_A": -1.21, "neighbours_A": {"N": [1.97], "Cu": [2.25, 2.29, 2.53, 2.54], "Si": [2.33]}, "next_atom_beyond_those_A": 2.72, "Voronoi_volume_A3": 12.5, "from_the_nearest_Cu_site_A": 1.92}, "Ir_to_that_A": 3.97, "host_atoms_well_off_their_sites": 1, "over_the_lowest_form_eV": {"r²SCAN": 0.05}}, {"form": "D", "Ir": {"height_A": -0.74, "neighbours_A": {"N": [2.16], "Si": [2.41], "Cu": [2.51, 2.52, 2.55, 2.67, 2.68, 2.69, 2.72]}, "next_atom_beyond_those_A": 2.9, "Voronoi_volume_A3": 13.1, "from_the_nearest_Cu_site_A": 0.24, "Bader_charge_e": -0.59}, "Cu_atom_farthest_off_a_site": {"height_A": -1.17, "neighbours_A": {"N": [1.96], "Cu": [2.28, 2.31, 2.42, 2.67], "Si": [2.46, 2.66, 2.74], "Ir": [2.68]}, "next_atom_beyond_those_A": 3.04, "Voronoi_volume_A3": 12.8, "from_the_nearest_Cu_site_A": 2.05}, "Ir_to_that_A": 2.68, "host_atoms_well_off_their_sites": 1, "over_the_lowest_form_eV": {"r²SCAN": 0.32}}], "lowest_form_over_the_lowest_state_of_Ir_here_eV": {"r²SCAN": 0.49, "PBEsol": 0.5, "RPBE": 0.3}, "main_hops": [{"hop": 1, "between_forms": ["one that isn't listed", "D"], "atoms_that_move_A": [["Cu", 3.92], ["Cu", 3.56]], "Cu_at_the_top": {"height_A": -1.16, "neighbours_A": {"N": [2.14], "Si": [2.23], "Cu": [2.26, 2.4, 2.43, 2.49, 2.57, 2.72]}, "next_atom_beyond_those_A": 2.9, "Voronoi_volume_A3": 12.2, "Bader_charge_e": 0.03}, "top_over_the_lowest_form_eV": {"r²SCAN": 2.4}}, {"hop": 2, "between_forms": ["B", "D"], "atoms_that_move_A": [["Cu", 3.08], ["Ir", 2.81], ["Cu", 2.75]], "Ir_at_the_top": {"height_A": -0.99, "neighbours_A": {"N": [1.97]}, "next_atom_beyond_those_A": 2.4, "Voronoi_volume_A3": 13.0, "Bader_charge_e": -0.22}, "top_over_its_two_ends_eV": {"r²SCAN": [2.47, 2.18]}, "top_over_the_lowest_form_eV": {"r²SCAN": 2.5}}], "lowest_route_along_[-101]": {"highest_hop": 2, "migration_barrier_eV": {"r²SCAN": 2.5, "PBEsol": 2.59, "RPBE": 1.91}}, "lowest_route_along_[1-21]": {"highest_hop": 2, "migration_barrier_eV": {"r²SCAN": 2.5, "PBEsol": 2.59, "RPBE": 1.91}}}], "result": {"in the perfect crystal": {"carried_in_r²SCAN_by": "Ir in place of Cu, with one Cu vacancy", "activation_energy_eV": {"r²SCAN": 2.64, "PBEsol": 2.73, "RPBE": 2.36}}, "along [-101]": {"carried_in_r²SCAN_by": "Ir in place of Cu, with one Cu vacancy", "activation_energy_eV": {"r²SCAN": 2.55, "PBEsol": 2.47, "RPBE": 2.21}}, "along [1-21]": {"carried_in_r²SCAN_by": "Ir in place of Cu, with one Cu vacancy", "activation_energy_eV": {"r²SCAN": 2.55, "PBEsol": 2.47, "RPBE": 2.21}}, "segregation_energy_eV_negative_if_bound": {"r²SCAN": -0.31, "PBEsol": -0.31, "RPBE": -0.3}, "easiest_top_over_the_lowest_state_in_the_perfect_crystal_eV": {"r²SCAN": 2.23, "PBEsol": 2.17, "RPBE": 1.91}, "easiest_direction_less_the_perfect_crystal_eV": {"r²SCAN": -0.09, "PBEsol": -0.26, "RPBE": -0.15}, "agreement": "The methods agree on the sign. In r²SCAN, PBEsol and RPBE the activation energy is lower along the interface. They span 0.17 eV, or 65% of the largest.", "with_the_segregation_energy_counted": {"about": "That difference plus the segregation energy is the change in the activation energy of the flux of Ir, while it's dilute and in equilibrium with the perfect crystal. A strongly bound one soon fills its sites, and then gains less.", "easiest_direction_less_the_perfect_crystal_eV": {"r²SCAN": -0.4, "PBEsol": -0.56, "RPBE": -0.45}, "agreement": "The methods agree on the sign. In r²SCAN, PBEsol and RPBE that flux has a lower activation energy along the interface. They span 0.16 eV, or 29% of the largest."}, "log10_rates": {"about": "The common logarithm of (kT/h) exp(−E/kT), per second, with that activation energy as E. The prefactor is assumed, and entropies and correlation are left out, so it may be off by a few powers of ten.", "at_100_C": {"easiest direction": {"r²SCAN": -21.5, "PBEsol": -20.5, "RPBE": -17.0, "spread": 4.5}, "perfect crystal": {"r²SCAN": -22.8, "PBEsol": -24.0, "RPBE": -19.0, "spread": 5.0}}, "at_400_C": {"easiest direction": {"r²SCAN": -5.9, "PBEsol": -5.3, "RPBE": -3.4, "spread": 2.5}, "perfect crystal": {"r²SCAN": -6.6, "PBEsol": -7.3, "RPBE": -4.5, "spread": 2.8}}}}, "structures": {"of": "Ir in place of Cu, with one Cu vacancy, at the interface, relaxed in r²SCAN", "cell_A": [[7.5849, 0.0, 0.0], [-3.7924, 6.5687, 0.0], [0.0, 0.0, 25.8632]], "interface_at_z_A": 12.93, "symbols": "Si Si Si N N N N Si Si Si N N N N Cu Cu Cu Cu Cu Cu Cu Cu Cu Si Si Si N N N N Si Si Si N N N N Si Si Si N N N N Si Si Si N N N N Si Si Si N N N N Si Si Si N N N N Cu Cu Cu Cu Cu Cu Cu Cu Cu Cu Cu Cu Cu Cu Cu Cu Cu Cu Cu Cu Cu Cu Cu Cu Cu Cu Cu Cu Cu Cu Cu Cu Cu Cu Cu Cu Cu Cu Cu Cu Cu Cu Cu Cu Cu Cu Cu Cu Cu Ir", "lowest_form_A": [[0.22, 2.67, 22.4], [1.38, 5.42, 22.4], [-1.58, 5.06, 22.4], [0.01, 4.39, 22.44], [6.22, 1.98, 22.35], [2.78, 4.4, 22.35], [2.4, 0.21, 22.35], [3.6, 3.95, 23.8], [2.38, 1.15, 23.8], [5.42, 1.49, 23.8], [3.8, 2.2, 23.8], [-2.41, 4.61, 23.84], [1.02, 2.18, 23.84], [1.41, 6.37, 23.84], [2.53, 3.04, 25.83], [1.3, 5.21, 25.47], [3.7, 0.68, 25.83], [5.16, 2.87, 25.83], [3.75, 5.14, 25.85], [6.37, 0.77, 25.85], [0.07, 2.86, 25.47], [-1.35, 5.09, 25.47], [1.28, 0.68, 25.85], [0.21, 2.67, 13.61], [1.45, 5.53, 13.59], [-1.61, 5.02, 13.6], [0.05, 4.42, 13.42], [6.15, 2.12, 13.72], [2.76, 4.46, 13.67], [2.38, 0.18, 13.6], [3.58, 3.94, 15.06], [2.38, 1.16, 15.05], [5.32, 1.54, 15.12], [3.74, 2.21, 15.02], [-2.39, 4.6, 15.11], [0.98, 2.18, 15.09], [1.35, 6.4, 15.13], [0.18, 2.68, 16.55], [1.38, 5.42, 16.55], [-1.58, 5.08, 16.55], [0.0, 4.39, 16.52], [6.18, 1.98, 16.57], [2.79, 4.42, 16.55], [2.37, 0.24, 16.53], [3.59, 3.92, 18.0], [2.4, 1.17, 17.99], [5.37, 1.51, 18.02], [3.78, 2.2, 18.0], [-2.41, 4.62, 18.01], [0.99, 2.18, 18.0], [1.4, 6.36, 18.02], [0.2, 2.67, 19.47], [1.38, 5.42, 19.47], [-1.58, 5.07, 19.47], [0.0, 4.39, 19.47], [6.2, 1.97, 19.46], [2.79, 4.41, 19.46], [2.38, 0.23, 19.45], [3.6, 3.92, 20.91], [2.4, 1.17, 20.9], [5.38, 1.51, 20.91], [3.8, 2.2, 20.93], [-2.4, 4.62, 20.92], [1.01, 2.19, 20.92], [1.4, 6.36, 20.93], [3.8, 2.19, 1.98], [2.5, 4.41, 1.96], [1.27, 6.56, 1.95], [-1.21, 2.21, 1.97], [-2.5, 4.38, 1.95], [0.01, 0.0, 2.01], [1.27, 2.21, 1.95], [0.01, 4.38, 1.68], [-1.26, 6.52, 1.96], [5.08, 1.46, 4.01], [3.8, 3.66, 4.01], [2.53, 5.84, 4.03], [0.02, 1.47, 4.03], [-1.24, 3.66, 3.98], [-2.51, 5.83, 4.03], [2.54, 1.45, 4.01], [1.26, 3.66, 3.98], [0.02, 5.82, 3.99], [0.02, 2.93, 6.08], [-1.24, 5.1, 6.08], [1.28, 0.73, 6.08], [2.54, 2.92, 6.05], [1.27, 5.11, 6.08], [3.81, 0.72, 6.07], [5.07, 2.93, 6.06], [3.81, 5.11, 6.08], [6.34, 0.73, 6.08], [1.28, 2.19, 8.12], [0.02, 4.38, 8.16], [2.54, -0.01, 8.15], [3.81, 2.19, 8.13], [2.55, 4.36, 8.13], [5.08, 0.01, 8.13], [6.33, 2.19, 8.12], [-2.52, 4.39, 8.14], [0.02, -0.01, 8.13], [2.54, 1.48, 10.18], [1.28, 3.62, 10.2], [0.04, 5.84, 10.2], [5.04, 1.48, 10.21], [3.82, 3.64, 10.21], [2.54, 5.78, 10.17], [0.02, 1.49, 10.16], [-1.25, 3.68, 10.19], [-2.5, 5.85, 10.26], [5.14, 3.07, 12.27], [3.88, 5.1, 12.24], [1.2, 1.0, 12.23], [3.71, 0.72, 12.24], [6.26, 0.68, 12.23]], "top_of_the_easiest_route_A": [[0.22, 2.67, 22.4], [1.38, 5.42, 22.4], [-1.58, 5.06, 22.4], [0.01, 4.39, 22.44], [6.22, 1.98, 22.35], [2.78, 4.4, 22.35], [2.4, 0.21, 22.35], [3.6, 3.95, 23.8], [2.38, 1.15, 23.8], [5.42, 1.49, 23.8], [3.8, 2.2, 23.8], [-2.41, 4.61, 23.84], [1.02, 2.18, 23.84], [1.41, 6.37, 23.84], [2.53, 3.04, 25.83], [1.3, 5.21, 25.47], [3.7, 0.68, 25.83], [5.16, 2.87, 25.83], [3.75, 5.14, 25.85], [6.37, 0.77, 25.85], [0.07, 2.86, 25.47], [-1.35, 5.09, 25.47], [1.28, 0.68, 25.85], [0.28, 2.54, 13.52], [1.38, 5.37, 13.64], [-1.55, 4.96, 13.61], [0.05, 4.27, 13.5], [6.21, 2.02, 13.55], [2.75, 4.34, 13.66], [2.75, 0.06, 13.69], [3.64, 3.89, 15.08], [2.51, 1.1, 15.07], [5.44, 1.47, 15.02], [3.86, 2.17, 15.0], [-2.38, 4.61, 15.11], [1.05, 2.06, 15.04], [1.5, 6.33, 15.09], [0.25, 2.62, 16.5], [1.45, 5.38, 16.54], [-1.52, 5.05, 16.55], [0.06, 4.34, 16.48], [6.24, 1.94, 16.5], [2.84, 4.35, 16.55], [2.47, 0.2, 16.55], [3.64, 3.89, 18.0], [2.45, 1.15, 18.0], [5.42, 1.49, 17.97], [3.84, 2.18, 17.98], [-2.36, 4.6, 18.0], [1.04, 2.15, 17.98], [1.45, 6.34, 17.99], [0.23, 2.66, 19.45], [1.42, 5.4, 19.46], [-1.55, 5.06, 19.47], [0.03, 4.37, 19.45], [6.24, 1.95, 19.43], [2.82, 4.39, 19.45], [2.41, 0.21, 19.46], [3.62, 3.91, 20.91], [2.42, 1.17, 20.91], [5.4, 1.5, 20.9], [3.81, 2.19, 20.92], [-2.39, 4.61, 20.92], [1.02, 2.18, 20.92], [1.43, 6.35, 20.91], [3.73, 2.22, 2.0], [2.43, 4.43, 1.97], [1.2, 6.58, 1.97], [-1.28, 2.22, 1.99], [-2.57, 4.39, 1.98], [-0.05, 0.02, 2.02], [1.2, 2.23, 1.96], [-0.06, 4.4, 1.68], [-1.32, 6.55, 1.99], [4.95, 1.5, 4.05], [3.66, 3.7, 4.05], [2.41, 5.88, 4.06], [-0.12, 1.5, 4.07], [-1.37, 3.7, 4.02], [-2.64, 5.87, 4.07], [2.4, 1.5, 4.04], [1.12, 3.7, 4.0], [-0.11, 5.86, 4.02], [-0.18, 2.98, 6.12], [-1.43, 5.16, 6.11], [1.07, 0.79, 6.13], [2.33, 2.99, 6.11], [1.09, 5.16, 6.13], [3.62, 0.78, 6.1], [4.88, 2.99, 6.1], [3.61, 5.18, 6.16], [6.14, 0.78, 6.14], [1.01, 2.25, 8.2], [-0.22, 4.44, 8.2], [2.29, 0.09, 8.16], [3.56, 2.28, 8.15], [2.28, 4.46, 8.27], [4.82, 0.07, 8.2], [6.1, 2.26, 8.19], [-2.75, 4.48, 8.18], [-0.28, 0.1, 8.27], [2.28, 1.57, 10.2], [0.92, 3.59, 10.33], [-0.31, 5.89, 10.2], [4.78, 1.55, 10.2], [3.59, 3.76, 10.24], [2.14, 5.85, 10.49], [-1.5, 3.72, 10.2], [-2.85, 6.03, 10.22], [2.5, 2.94, 12.24], [5.1, 3.07, 12.28], [3.92, 5.22, 12.3], [1.6, 0.66, 12.31], [4.23, 0.48, 12.28], [7.02, 1.41, 11.49]]}, "notes_on_the_results": {"doubts": ["For Ir as an interstitial, or on a site beside an interstitial Cu atom, at the interface: its highest hop along [-101] moves 3 atoms at once, by 8.6 Å in all, in a cell only 7.6 Å wide, so its barrier may depend on that width.", "For Ir as an interstitial, or on a site beside an interstitial Cu atom, at the interface: its highest hop along [1-21] moves 3 atoms at once, by 8.6 Å in all, in a cell only 7.6 Å wide, so its barrier may depend on that width."]}, "run_times": ["search for forms and paths on the learned potential PET-MAD, 35 runs (107 to 117 atoms): 1 to 4,444 s each on 8 vCPUs (AMD EPYC, AMD EPYC 9755, Intel Xeon).", "search for forms and paths on the learned potential PET-MAD, 4 runs (115 to 117 atoms): 53 to 6,330 s each on 16 vCPUs (AMD EPYC, AMD EPYC 9755).", "force constants on the learned potential PET-MAD, from which DFT's optimiser starts, 26 runs (115 to 117 atoms): 41 to 299 s each on 8 vCPUs (AMD EPYC, AMD EPYC 9755, Intel Xeon).", "r²SCAN relaxations of forms, paths and saddles in the DFT code, 35 runs (115 to 117 atoms): 9 to 224 s each on one H100.", "r²SCAN single point, with a search for lower electronic states, in the DFT code, 21 runs (107 to 117 atoms): 31 to 60 s each on one H100.", "PBEsol stresses of the perfect crystal, for its lattice, in the DFT code (1 atoms): 4 s on 16 vCPUs (AMD EPYC).", "PBEsol single point, with a search for lower electronic states, in the DFT code, 12 runs (107 to 117 atoms): 20 to 43 s each on one H100.", "RPBE stresses of the perfect crystal, for its lattice, in the DFT code (1 atoms): 5 s on 16 vCPUs (AMD EPYC).", "RPBE single point, with a search for lower electronic states, in the DFT code, 12 runs (107 to 117 atoms): 22 to 39 s each on one H100.", "PBEsol single point, with a search for lower electronic states, in the DFT code (116 atoms): 24 s on one H200.", "RPBE single point, with a search for lower electronic states, in the DFT code (116 atoms): 19 s on one H200.", "r²SCAN relaxations of forms, paths and saddles in the DFT code, 7 runs (107 to 108 atoms): 283 to 563 s each on 8 vCPUs (AMD EPYC 9755).", "r²SCAN single point, with a search for lower electronic states, in the DFT code (108 atoms): 474 s on 16 vCPUs (AMD EPYC)."]}